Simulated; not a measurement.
{"formula": "NbCoSi", "space_group": "Pnma", "property": "band gap", "method": {"name": "HSE06, without phonons or spin–orbit coupling", "program": "dft", "known_error": "In our tests HSE06 closed several narrow gaps, of up to 0.3 eV, and an optical one of 0.75 eV. A zero can also be false where the real crystal has a lower symmetry."}, "structure": {"cell": {"a": 6.214, "b": 3.638, "c": 6.998}, "sites": [["Nb", "4c", 0.0192, 0.25, 0.1805], ["Co", "4c", 0.14, 0.25, 0.5633], ["Si", "4c", 0.276, 0.25, 0.8835]], "relaxed_in": "r²SCAN", "starting_structure": "a calculated one from the Materials Project"}, "values": {"band_gap_eV": 0.0}, "ground_state": {"method": "r²SCAN", "program": "dft", "energy_above_hull_meV_per_atom": 0, "band_gap_eV": 0.0, "magnetic_order": "none"}, "notes_on_the_results": {"notes": ["The valence and conduction bands overlap, by at least 0.55 eV."]}, "run_times": {"this_property": ["HSE06 single point with band energies (12 atoms, 108 k-points, bands at 7 k-points): 85 s on 16 vCPUs (AMD EPYC)."]}}